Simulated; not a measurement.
{"formula": "Cs5Rb3Cl8", "space_group": "R-3m", "property": "electric field gradients and quadrupole couplings", "method": {"name": "r²SCAN+rVV10", "program": "dft", "known_error": "In our tests on 74 crystals, 83 quadrupole couplings of various elements lay typically 10% from the measured ones, and within 25% four times in five, though small ones can be far off."}, "notes": ["The gradients are for atoms at rest. Vzz is the tensor's principal value of largest size. A coupling is the size of eQVzz/h, for the isotope's tabulated quadrupole moment Q (Stone, IAEA, INDC(NDS)-0833, 2021). A site's number counts its element's sites in the structure's order.", "The remaining notes are on the crystal's structure and ground state.", "The gap of a halide in r²SCAN+rVV10 is typically 25 to 35% too narrow, by our tests."], "caution": "Some of these results are doubtful; see the notes after them.", "values": {"sites": {"Cs1": {"Vzz_1e21_V_per_m2": 2.61, "asymmetry": 0.0, "isotope": "133Cs", "quadrupole_coupling_size_MHz": 0.217, "highest_NQR_line_MHz": 0.046}, "Cs2": {"Vzz_1e21_V_per_m2": -3.04, "asymmetry": 0.0, "isotope": "133Cs", "quadrupole_coupling_size_MHz": 0.252, "highest_NQR_line_MHz": 0.054}, "Cs3": {"Vzz_1e21_V_per_m2": -2.01, "asymmetry": 0.84, "isotope": "133Cs", "quadrupole_coupling_size_MHz": 0.166, "highest_NQR_line_MHz": 0.033}, "Rb": {"Vzz_1e21_V_per_m2": -0.84, "asymmetry": 0.97, "isotope": "87Rb", "quadrupole_coupling_size_MHz": 2.73, "highest_NQR_line_MHz": 1.56}, "Cl1": {"Vzz_1e21_V_per_m2": -0.065, "asymmetry": 0.0, "Vzz_axis": "along c", "isotope": "35Cl", "quadrupole_coupling_size_MHz": 0.128, "highest_NQR_line_MHz": 0.064}, "Cl2": {"Vzz_1e21_V_per_m2": -0.84, "asymmetry": 0.08, "Vzz_axis": "towards a neighbouring Cs", "isotope": "35Cl", "quadrupole_coupling_size_MHz": 1.67, "highest_NQR_line_MHz": 0.835}}}, "structure": {"cell": {"a": 9.579, "c": 23.584}, "sites": [["Cs", "3a", 0, 0, 0], ["Cs", "3b", 0, 0, 0.5], ["Cs", "9d", 0.5, 0, 0.5], ["Rb", "9e", 0.5, 0, 0], ["Cl", "6c", 0, 0, 0.2553], ["Cl", "18h", 0.1629, 0.8371, 0.5871]], "relaxed_in": "r²SCAN+rVV10", "starting_structure": "a calculated one from the Alexandria database"}, "ground_state": {"method": "r²SCAN+rVV10", "program": "dft", "energy_above_hull_meV_per_atom": 31, "magnetic_order": "none"}, "notes_on_the_results": {"notes": ["By Löwdin's projections, Cl1's p orbital along the axis of Vzz holds 1.88 electrons, and the two across it 1.88 each on average; Cl2's p orbital along the axis of Vzz holds 1.84 electrons, and the two across it 1.87 each on average. These counts move charge from anions to cations, so they compare only between sites with like neighbours, and to about 0.03 electron. In our tests an imbalance of under 0.2 electron followed the gradient poorly.", "Where the asymmetry is near 1, Vzz's sign and axis say little."]}, "run_times": {"this_property": ["r²SCAN+rVV10 single point with electric field gradients (16 atoms, 4×4×4 k-mesh): 34 s on 4 vCPUs (Intel Xeon).", "r²SCAN+rVV10 single point (16 atoms, 4×4×4 k-mesh): 39 s on 4 vCPUs (Intel Xeon).", "Together these used 4.9 vCPU-minutes."]}}